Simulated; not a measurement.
{"formula": "Na5Fe3F14", "space_group": "P4/mnc", "property": "band gap", "method": {"name": "HSE06, without phonons or spin–orbit coupling", "program": "dft", "known_error": "In our tests on 44 magnetic insulators of 3d metals, HSE06 missed the measured gap, mostly an edge of absorption, by 0.7 eV on average, and was usually too wide."}, "notes": ["Excitations within a partly filled d shell can absorb light far below this gap.", "The remaining notes are on the crystal's structure and ground state.", "r²SCAN+U can choose the wrong magnetic order, or give one to a crystal that really has none."], "caution": "The crystal's structure or ground state is in some doubt; see the notes after the results.", "values": {"band_gap_eV": 4.77, "gap_type": "direct", "valence_top_at": "M", "conduction_bottom_at": "M", "least_direct_gap_eV": 4.77, "sizes_of_the_largest_moments_within_atomic_spheres_μB": {"Fe": 4.11, "F": 0.11}}, "measured": ["Measured on Na5Fe3F14 (γ, P42212): ordered moment 5.2 μB (for Fe, neutron diffraction)."], "structure": {"cell": {"a": 7.276, "c": 10.432}, "sites": [["Na", "2a", 0, 0, 0], ["Na", "8g", 0.2192, 0.7192, 0.25], ["Fe", "2b", 0, 0, 0.5], ["Fe", "4c", 0, 0.5, 0], ["F", "4e", 0, 0, 0.317], ["F", "8h", 0.2523, 0.593, 0], ["F", "16i", 0.0434, 0.3135, 0.1274]], "relaxed_in": "r²SCAN+U (U = 2.5 eV on Fe)", "starting_structure": "a calculated one from the Materials Project"}, "ground_state": {"method": "r²SCAN+U", "program": "dft", "energy_above_hull_meV_per_atom": 14, "band_gap_eV": 3.43, "magnetic_order": "ferrimagnetic", "kind_of_order_is_decided_in_this_method": false}, "notes_on_the_results": {"notes": ["Both edges belong to the majority spin.", "The remaining notes are on the crystal's structure and ground state.", "The crystal's relaxation began in space group P4_22_12 with 44 atoms in the primitive cell, and ended within 0.03 Å of the higher symmetry of space group P4/mnc.", "Another structure of this formula, a measured one (COD 1507764) in space group P2_1/c, lies 5 meV per atom below the crystal.", "The magnetic order is undecided, since the lowest states are too close to rank with confidence."]}, "run_times": {"this_property": ["HSE06 single point with band energies (44 atoms, 18 k-points, bands at 6 k-points, spin-polarised): 1.7 min on 32 vCPUs (Intel Xeon)."]}}